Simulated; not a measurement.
{"formula": "Hf6C5", "space_group": "C2/m", "property": "surface energy and work function", "of": {"face": "(1 0 -1)", "termination": "Hf6C5, with Hf6C5 at 2.32 Å beneath it as cut"}, "method": {"name": "r²SCAN on a slab", "program": "dft", "known_error": "In our r²SCAN tests, work functions were 0.2 eV too low on average and up to 0.7 (37 faces of 16 crystals), and five elements' mean surface energies within 21% of measurement; compounds' are untested."}, "notes": ["The surface stress is rough: in our test on one face of a metal, it went from 0.8 to 1.9 N/m with the mesh and the thickness.", "The cut breaks 37.2 Hf–Hf (3.21 to 3.43 Å) and 15.5 Hf–C (2.22 to 2.35 Å) bonds per nm², for the two new faces together.", "The slab is bare and stoichiometric. A learned potential (PET-OMat) chose its cut and starting positions, from which r²SCAN relaxed it. A reconstruction may have been missed, and no other thickness was tried.", "The values leave out spin–orbit coupling."], "values": {"surface_energy_J_per_m2": 2.01, "work_function_eV": 3.48, "tensile_surface_stress_averaged_over_directions_N_per_m": 2.8, "outer_atoms_move_out_from_slab_middle_A": {"Hf": -0.08, "C": 0.0}}, "structure": {"cell": {"a": 5.69, "b": 9.835, "c": 5.692, "beta": 109.53}, "sites": [["Hf", "4i", 0.2396, 0, 0.7618], ["Hf", "8j", 0.2408, 0.1738, 0.2462], ["C", "2a", 0, 0, 0], ["C", "4g", 0, 0.3321, 0], ["C", "4h", 0, 0.1668, 0.5]], "relaxed_in": "r²SCAN", "starting_structure": "a calculated one, made by putting other elements into a structure from the Materials Project or the Crystallography Open Database and relaxing it with the learned potential PET-OMat", "slab": {"atoms": 55, "thickness_A": 11.6, "surface_cell": {"a": 6.57, "b": 9.83, "gamma": 90.0}}}, "ground_state": {"method": "r²SCAN", "program": "dft", "energy_above_hull_meV_per_atom": 0, "magnetic_order": "none"}, "run_times": {"this_property": ["The learned potential PET-OMat, first guess at the structure, which DFT may not use (11 atoms): 11 s on 4 vCPUs (AMD EPYC).", "The learned potential PET-OMat, screening and relaxations of candidate slabs, 3 runs (at most 112 atoms): from 35 s (1 face) to 5.3 min (17 faces) on 16 vCPUs, summing to 6.9 min.", "r²SCAN relaxation in a fixed cell, 3 runs (cell with vacuum): from 73 s (55 atoms, 20 k-points, 6 steps) to 2.5 min (66 atoms, 24 k-points, 5 steps) on 16 vCPUs, summing to 5.1 min.", "r²SCAN single point, 4 runs: from 94 s (55 atoms, 54 k-points, cell with vacuum) to 3.5 min (66 atoms, 54 k-points, cell with vacuum) on 16 vCPUs, summing to 8.8 min.", "r²SCAN single point (11 atoms, 1,512 k-points): 6.4 min on 4 vCPUs (Intel Xeon Platinum 8175M).", "r²SCAN single point (11 atoms, 1,344 k-points): 3.0 min on 4 vCPUs (Intel Xeon 6975P-C).", "Together these used 6.2 vCPU-hours.", "These runs were for 3 cuts of its faces together."]}}